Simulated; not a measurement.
{"material": "amorphous SiO₂/largely crystalline HfO₂ with an oxide layer of 50% Ra and 50% Zr, at 10.9×10¹⁴ cations/cm²", "family": "thinner and thicker dipole layers between amorphous silica and largely crystalline hafnia", "design": {"dopant": "Ra", "codopant": "Zr", "share": 50, "cations": 12}, "added_cations_1e14_per_cm2": {"Ra": 5.44, "Zr": 5.44}, "method": "Learned potentials made this structure. NEP89 quenched the two films, and PET-MAD relaxed them, and then, with every mass set to 25 u, melted the middle of the stack at 5000 K, held it at 3200 K for 4.5 ps, cooled it to 1400 K in 9 ps and then to 100 K, and relaxed it. r²SCAN at 500 eV (PAW, Γ point, dipole correction) then relaxed it for up to 12 steps, towards 0.12 eV/Å. Atoms tagged 0 stayed where the potentials put them, and those tagged 2 moved as one body. The undoped stacks' and crystalline oxides' values were calculated beforehand in the DFT code, with the same PAW files. A threshold shift is the vacuum step of a blank, which is the same stack with a layer of HfO₂, less this stack's. The blank's layer has as many cations as this one. What HSE06 adds to the blank is taken from a blank with eight. No cell was tested for whether bonds still join the silica to the hafnia.", "check_against_measurements": "At this dose the method failed its check. With La, Al and Y, mean shifts from the blank were 0.37 V off, where predicting no shift gives 0.29, though the three came out in the measured order. From the stack with no layer, which wasn't the check's zero, they were 0.20 V off. The measured values were interpolated or scaled from other doses, and the other elements and quantities are unchecked at this one. No measured shift was compared for Ra. No measured shift was compared for Zr.", "limits": "There is no silicon channel, gate metal or fixed charge, and the layer was put at the interface by hand. The potentials have no explicit long-range electrostatics. PET-MAD's energies favour large dipoles more than r²SCAN's do, so it probably exaggerates differences between layers. The slab's free faces can set its gap. The melt's height is fixed by an assumed volume for each oxide, which the added thickness mostly repeats.", "note": "This is one small glass. Its step scatters from glass to glass by 0.6 to 1.2 V, depending on the layer, so only the mean of many is a prediction. A state's shares are as the DFT code divides it among the atoms, and another division would give other shares.", "zero_of_the_shifts": "The blank only adds HfO₂ to HfO₂, which should shift nothing, yet its vacuum step lies 0.41 ± 0.05 V from that of the stack with no layer, for an unknown cause. So the zero of these shifts is unsure by about that much, and those from the blank were mostly more negative than the measured ones.", "threshold_shift_of_all_cells_V": {"mean": -0.946, "standard_error": 0.072, "cells": 127, "mean_from_the_stack_with_no_layer": -0.534}, "r2SCAN": {"vacuum_step_hafnia_less_silica_eV": -0.086, "slab_gap_eV": 3.824, "highest_filled_state_shares": {"O": 0.95, "Si": 0.0, "Hf": 0.05, "Ra": 0.0, "Zr": 0.0}, "lowest_empty_state_shares": {"O": 0.52, "Si": 0.04, "Hf": 0.04, "Ra": 0.11, "Zr": 0.29}, "threshold_shift_V": -1.692, "largest_force_left_eV_per_angstrom": 0.954, "dopants": {"Ra": {"effective_coordination_number": 6.65, "oxygen_bond_angstrom": 2.904, "share_of_its_oxygens_on_Si": 0.24, "share_of_its_oxygens_on_Hf": 0.61}, "Zr": {"effective_coordination_number": 5.17, "oxygen_bond_angstrom": 2.071, "share_of_its_oxygens_on_Si": 0.24, "share_of_its_oxygens_on_Hf": 0.52}}, "Si_O_Si_bridges": 46, "oxygens_on_one_Si": 5, "O_O_bonds": 0}, "structure_from_the_learned_potentials": {"cell_angstrom": [10.5, 10.5, 31.0], "elements": "O O O Si O O Si Si O O O O O O Si O O Si Si O O O Si O O Si Si Si Si O O O Si Si O O O O O O O O O Si O Si O O O O O O Si Si Si O Si O Si O Si O O Si O Si Si O O O O O O O Hf O O O Hf O O O Hf O O O O Hf Hf Hf O Hf Hf Hf O Hf Hf O Hf O Hf Hf O O O Hf Hf O O O O O Hf O O O Hf O O O Hf Hf O Hf O Hf Hf O O O O O O O O O Hf O O O O O O O O Ra O O Ra O Zr O Zr O O O O Ra Zr O Zr Ra Zr O Ra O O O O Zr O Ra O O", "tags": "001010111011001110000110000011110101011110001100110011000111111100001100212122211211121222112121112111212212211112122212222121111112221122221212111111111111111111111111111111", "positions_angstrom": [[1.993, 1.491, 8.746], [4.124, 2.274, 7.35], [1.133, 9.907, 11.833], [9.264, 4.665, 5.825], [8.641, 8.832, 9.771], [5.684, 2.677, 5.318], [4.726, 9.742, 9.373], [3.956, 4.44, 10.861], [8.175, 0.761, 10.194], [8.797, 4.752, 7.38], [5.666, 0.432, 9.918], [0.866, 5.82, 9.723], [2.145, 7.383, 7.81], [10.11, 0.345, 8.502], [7.738, 3.662, 10.751], [9.474, 8.359, 12.091], [3.548, 3.595, 9.556], [0.971, 0.713, 7.739], [4.201, 2.12, 5.744], [4.209, 0.537, 5.382], [8.827, 8.846, 5.835], [4.603, 3.447, 11.978], [8.706, 10.296, 9.052], [0.707, 1.694, 6.456], [6.186, 9.282, 5.814], [2.077, 8.446, 6.577], [9.853, 7.606, 6.145], [4.667, 9.713, 6.202], [4.212, 1.967, 12.529], [3.414, 9.667, 12.847], [8.11, 4.633, 11.998], [6.779, 4.317, 9.51], [0.854, 7.152, 8.774], [9.291, 4.713, 13.15], [7.365, 2.613, 7.449], [4.894, 5.735, 10.623], [4.688, 10.034, 7.791], [3.271, 9.823, 10.126], [1.251, 7.172, 11.986], [0.707, 8.378, 9.834], [5.848, 7.504, 17.535], [10.065, 7.369, 7.771], [2.804, 2.816, 5.171], [7.881, 3.848, 8.367], [2.904, 1.437, 11.686], [6.754, 0.799, 11.074], [1.689, 9.894, 7.182], [1.978, 3.761, 7.448], [9.109, 6.035, 14.087], [7.184, 7.179, 11.201], [3.549, 8.567, 5.902], [7.71, 10.076, 7.838], [2.716, 10.324, 11.557], [1.166, 5.651, 11.316], [2.926, 2.761, 8.317], [8.186, 3.61, 5.152], [1.425, 3.113, 6.062], [5.269, 8.262, 9.812], [8.079, 8.521, 11.236], [5.445, 0.863, 12.346], [5.544, 7.167, 10.999], [0.158, 4.822, 12.237], [7.078, 2.379, 11.49], [0.46, 8.496, 11.414], [9.304, 6.249, 5.408], [7.235, 2.443, 5.827], [7.643, 9.903, 6.228], [7.726, 0.898, 5.536], [8.904, 3.382, 9.623], [2.611, 5.015, 11.576], [0.268, 4.088, 5.492], [0.856, 7.983, 5.593], [8.379, 4.901, 25.795], [9.514, 8.47, 22.229], [1.835, 3.148, 25.419], [3.929, 8.387, 22.174], [8.377, 1.402, 25.791], [0.364, 10.149, 24.034], [9.75, 8.398, 24.321], [9.301, 6.914, 19.482], [8.544, 6.696, 16.694], [0.362, 3.15, 24.032], [5.768, 9.25, 16.41], [3.968, 9.244, 17.69], [2.185, 4.398, 21.468], [3.087, 10.156, 23.836], [6.835, 9.479, 19.0], [1.836, 10.149, 25.422], [1.836, 6.648, 25.415], [7.087, 6.648, 25.423], [2.1, 1.694, 21.373], [3.799, 3.054, 21.415], [4.502, 8.401, 24.318], [3.104, 10.251, 21.768], [3.13, 8.401, 25.788], [8.076, 0.377, 18.024], [9.721, 6.775, 21.441], [6.532, 7.284, 20.171], [7.083, 3.148, 25.42], [5.607, 0.756, 17.325], [0.507, 3.254, 21.705], [2.901, 6.522, 21.762], [0.687, 1.4, 25.848], [1.592, 0.492, 18.423], [3.13, 4.898, 25.786], [9.75, 1.399, 24.32], [0.471, 0.726, 20.173], [5.939, 8.403, 25.848], [5.612, 3.148, 24.03], [5.774, 3.498, 20.828], [1.495, 9.645, 20.838], [8.012, 9.149, 16.83], [4.997, 8.476, 19.338], [3.088, 6.65, 23.832], [3.222, 2.121, 16.753], [5.614, 6.651, 24.033], [4.497, 1.398, 24.32], [0.689, 4.902, 25.845], [4.373, 4.752, 18.898], [8.338, 10.149, 23.837], [7.085, 10.149, 25.42], [9.748, 4.899, 24.32], [8.38, 8.399, 25.793], [7.737, 7.546, 18.354], [0.689, 8.396, 25.846], [5.568, 5.509, 20.275], [3.525, 0.726, 18.289], [4.508, 1.318, 22.226], [5.536, 3.498, 16.888], [0.16, 2.787, 19.817], [1.531, 5.118, 17.604], [8.336, 6.649, 23.837], [0.364, 6.648, 24.026], [5.938, 4.899, 25.845], [9.972, 1.446, 22.013], [9.827, 4.839, 22.135], [4.501, 4.899, 24.316], [5.936, 1.398, 25.846], [3.083, 3.145, 23.833], [3.129, 1.401, 25.796], [4.472, 5.152, 22.07], [8.334, 3.153, 23.836], [1.124, 6.871, 20.998], [5.616, 10.15, 24.027], [3.856, 6.944, 20.0], [7.263, 0.384, 21.601], [8.694, 1.641, 16.517], [3.715, 5.203, 15.694], [6.27, 5.497, 14.974], [6.566, 2.85, 14.536], [8.19, 1.602, 14.59], [0.371, 8.392, 15.55], [5.994, 3.058, 18.811], [5.009, 7.598, 12.46], [9.505, 10.27, 19.191], [4.353, 8.893, 15.083], [7.13, 9.738, 11.881], [9.58, 4.162, 17.831], [3.248, 4.229, 17.298], [4.043, 2.284, 19.442], [5.143, 1.966, 15.613], [1.232, 7.832, 18.453], [8.919, 8.063, 15.154], [7.036, 4.87, 18.953], [2.448, 7.028, 14.451], [6.852, 8.246, 14.63], [3.791, 1.94, 14.078], [9.312, 3.279, 13.97], [9.133, 10.373, 14.347], [5.42, 9.402, 13.407], [6.294, 0.289, 14.912], [1.173, 0.421, 15.049], [4.237, 10.178, 20.064], [7.562, 1.889, 19.185]]}, "structure_after_r2SCAN": {"cell_angstrom": [10.5, 10.5, 31.0], "elements": "O O O Si O O Si Si O O O O O O Si O O Si Si O O O Si O O Si Si Si Si O O O Si Si O O O O O O O O O Si O Si O O O O O O Si Si Si O Si O Si O Si O O Si O Si Si O O O O O O O Hf O O O Hf O O O Hf O O O O Hf Hf Hf O Hf Hf Hf O Hf Hf O Hf O Hf Hf O O O Hf Hf O O O O O Hf O O O Hf O O O Hf Hf O Hf O Hf Hf O O O O O O O O O Hf O O O O O O O O Ra O O Ra O Zr O Zr O O O O Ra Zr O Zr Ra Zr O Ra O O O O Zr O Ra O O", "tags": "001010111011001110000110000011110101011110001100110011000111111100001100212122211211121222112121112111212212211112122212222121111112221122221212111111111111111111111111111111", "positions_angstrom": [[1.993, 1.491, 8.746], [4.124, 2.274, 7.35], [1.157, 9.956, 11.776], [9.264, 4.665, 5.825], [8.634, 8.851, 9.781], [5.684, 2.677, 5.318], [4.773, 9.806, 9.386], [4.06, 4.542, 10.763], [8.187, 0.797, 10.158], [8.797, 4.752, 7.38], [5.706, 0.523, 9.871], [0.906, 5.835, 9.711], [2.145, 7.383, 7.81], [10.11, 0.345, 8.502], [7.839, 3.644, 10.752], [9.52, 8.429, 12.092], [3.588, 3.683, 9.474], [0.971, 0.713, 7.739], [4.201, 2.12, 5.744], [4.209, 0.537, 5.382], [8.827, 8.846, 5.835], [4.715, 3.487, 11.795], [8.708, 10.301, 9.051], [0.707, 1.694, 6.456], [6.186, 9.282, 5.814], [2.077, 8.446, 6.577], [9.853, 7.606, 6.145], [4.667, 9.713, 6.202], [4.251, 2.075, 12.436], [3.374, 9.797, 12.939], [8.301, 4.605, 11.965], [6.823, 4.31, 9.544], [0.854, 7.152, 8.774], [9.535, 4.501, 13.091], [7.365, 2.613, 7.449], [5.005, 5.854, 10.61], [4.688, 10.034, 7.791], [3.335, 9.859, 10.17], [1.276, 7.204, 11.985], [0.714, 8.392, 9.813], [5.899, 8.367, 17.926], [10.065, 7.369, 7.771], [2.804, 2.816, 5.171], [7.881, 3.848, 8.367], [2.907, 1.509, 11.667], [6.784, 0.832, 11.069], [1.689, 9.894, 7.182], [1.978, 3.761, 7.448], [9.374, 5.574, 14.249], [7.228, 7.246, 11.293], [3.549, 8.567, 5.902], [7.71, 10.076, 7.838], [2.745, 10.379, 11.586], [1.276, 5.693, 11.298], [2.926, 2.761, 8.317], [8.186, 3.61, 5.152], [1.425, 3.113, 6.062], [5.368, 8.349, 9.815], [8.114, 8.598, 11.277], [5.432, 0.925, 12.277], [5.589, 7.302, 11.053], [0.344, 4.732, 12.135], [7.173, 2.384, 11.523], [0.5, 8.526, 11.399], [9.304, 6.249, 5.408], [7.235, 2.443, 5.827], [7.643, 9.903, 6.228], [7.726, 0.898, 5.536], [8.943, 3.35, 9.566], [2.756, 5.143, 11.497], [0.268, 4.088, 5.492], [0.856, 7.983, 5.593], [8.72, 6.061, 25.728], [9.888, 9.65, 22.198], [2.175, 4.308, 25.352], [4.336, 9.551, 21.946], [8.717, 2.561, 25.724], [0.704, 11.309, 23.967], [10.09, 9.558, 24.253], [9.55, 8.09, 19.49], [8.658, 7.29, 16.722], [0.702, 4.31, 23.965], [5.728, 9.855, 16.588], [4.107, 10.111, 18.013], [2.437, 5.517, 21.36], [3.427, 11.316, 23.769], [7.01, 10.436, 19.261], [2.176, 11.309, 25.354], [2.176, 7.807, 25.348], [7.427, 7.808, 25.356], [2.376, 2.828, 21.263], [4.037, 4.134, 21.285], [4.842, 9.561, 24.25], [3.367, 11.426, 21.723], [3.47, 9.561, 25.72], [8.148, 1.146, 18.1], [9.885, 7.938, 21.438], [6.779, 8.182, 20.443], [7.423, 4.308, 25.353], [5.713, 1.403, 17.204], [0.721, 4.39, 21.555], [3.071, 7.544, 21.724], [1.027, 2.56, 25.78], [1.825, 1.5, 18.405], [3.47, 6.058, 25.718], [10.09, 2.559, 24.253], [0.718, 1.785, 20.098], [6.279, 9.562, 25.78], [5.952, 4.308, 23.962], [6.016, 4.573, 20.684], [1.784, 10.754, 20.824], [8.022, 9.828, 16.976], [5.255, 9.576, 19.755], [3.429, 7.81, 23.764], [3.444, 2.879, 16.588], [5.954, 7.81, 23.966], [4.837, 2.558, 24.253], [1.029, 6.062, 25.778], [4.722, 5.831, 18.595], [8.678, 11.309, 23.769], [7.425, 11.309, 25.352], [10.088, 6.059, 24.253], [8.72, 9.559, 25.726], [7.847, 8.004, 18.426], [1.029, 9.556, 25.779], [5.687, 6.569, 20.21], [3.772, 1.681, 18.277], [4.785, 2.511, 22.186], [5.818, 4.14, 16.721], [0.357, 3.863, 19.706], [1.876, 5.961, 17.138], [8.677, 7.809, 23.77], [0.704, 7.808, 23.958], [6.278, 6.059, 25.777], [10.275, 2.609, 21.991], [10.106, 5.976, 22.083], [4.841, 6.059, 24.248], [6.276, 2.558, 25.779], [3.423, 4.304, 23.765], [3.469, 2.56, 25.728], [4.711, 6.193, 22.033], [8.674, 4.312, 23.768], [1.32, 7.974, 21.019], [5.956, 11.31, 23.96], [4.036, 7.878, 20.013], [7.566, 1.939, 21.604], [8.823, 2.077, 16.365], [4.054, 5.654, 15.362], [6.6, 5.952, 14.553], [6.766, 3.269, 14.378], [8.21, 1.831, 14.518], [0.432, 9.056, 15.719], [6.303, 4.242, 18.645], [5.069, 7.793, 12.501], [9.687, 11.394, 19.237], [4.326, 9.381, 15.272], [7.172, 9.828, 11.887], [9.917, 4.894, 17.299], [3.584, 4.985, 17.107], [4.255, 3.431, 19.212], [5.284, 2.553, 15.495], [1.549, 8.814, 18.447], [8.983, 8.9, 15.418], [7.338, 6.075, 18.821], [2.376, 7.385, 14.588], [6.835, 8.671, 14.766], [3.881, 2.21, 13.986], [9.678, 2.966, 13.647], [9.148, 10.584, 14.235], [5.426, 9.619, 13.575], [6.294, 0.723, 14.851], [1.333, 1.019, 14.68], [4.555, 11.45, 20.103], [7.719, 2.907, 18.946]]}, "run_times": ["melt and quench of 2 cells with the learned potential PET-MAD, 64 runs (174 atoms): 2,303 to 6,166 s each on 4 vCPUs (AMD EPYC, Intel Xeon).", "r²SCAN relaxation, 127 runs (174 atoms): 258 to 2,136 s each on 16 vCPUs (AMD EPYC, Intel Xeon).", "HSE06 single point, 4 runs (174 atoms): 678 to 1,135 s each on 16 vCPUs (AMD EPYC)."]}